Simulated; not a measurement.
{"formula": "BaAu10Bi", "space_group": "Pmmm", "property": "optical response and colour of a metal", "method": {"name": "r²SCAN", "program": "dft", "known_error": "In our tests on 21 metals, its reflectance near 633 nm missed the measured one by 4 percentage points in the median, but by 19 to 28 in copper, TiN and AuAl₂, and in an earlier test by 38 in VN."}, "notes": ["The spectrum is that of independent particles, without local fields or spin–orbit coupling. The free electrons' damping isn't calculated, but taken as 0.1 eV. The transitions between bands are smeared by 0.1 eV, and their lifetimes, which would smooth peaks and dips, are left out.", "A reflectance is a flat surface's at normal incidence, and the colour is that of its mirror reflection in daylight. They and ε are means over polarisations. The film is free-standing and has that mean ε, and the sunlight is AM1.5G. The sphere is far smaller than the wavelength, and a value for a range is a mean over photon energy.", "r²SCAN puts the filled d bands of Au too high, so any transitions from them begin too low, in a true metal by some tenths of an eV.", "The lowest plasmon is taken as the first energy at which ε₁ rises through zero with an ε₂ under 2, or under 5 if that zero is sharp."], "values": {"unscreened_plasma_energy_of_free_electrons_eV": 3.95, "least_unscreened_plasma_energy_over_polarisations_eV": 3.5, "polarisation_of_plasmon_and_onset": "along a", "lowest_plasmon_eV": null, "interband_onset_eV": null, "reflectance_percent": {"450 nm": 48, "550 nm": 56, "633 nm": 60, "650 nm": 61}, "permittivity_at_633_nm": {"ε1": -6.5, "ε2": 16}, "interband_ε2": {"0.5 eV": 56, "0.75 eV": 52, "1 eV": 42, "1.25 eV": 34, "1.5 eV": 27, "2 eV": 15, "3 eV": 11, "5 eV": 5.5}, "plasmonic_quality_−ε1/ε2_at_633_nm": 0.42, "colour_CIELAB": {"L*": 79, "a*": 1, "b*": 7, "C*": 7}, "sunlight_absorbed_by_an_opaque_piece_percent": 38, "daylight_through_a_10_nm_film_percent": 30, "width_of_hyperbolic_range_eV": 0.0, "absorption_of_a_small_sphere_in_water_um2_per_um3": {"400 to 700 nm": 21, "700 to 1350 nm": 4.7}, "mean_interband_ε2_from_800_to_2500_nm": 41}, "structure": {"cell": {"a": 4.586, "b": 5.698, "c": 9.861}, "sites": [["Ba", "1a", 0, 0, 0], ["Au", "1d", 0.5, 0, 0.5], ["Au", "1f", 0.5, 0.5, 0], ["Au", "2q", 0, 0, 0.3426], ["Au", "2r", 0, 0.5, 0.1829], ["Au", "4v", 0.5, 0.2469, 0.2481], ["Bi", "1g", 0, 0.5, 0.5]], "relaxed_in": "r²SCAN", "starting_structure": "a calculated one from the Alexandria database"}, "ground_state": {"method": "r²SCAN", "program": "dft", "energy_above_hull_meV_per_atom": 28, "magnetic_order": "none"}, "notes_on_the_results": {"notes": ["The free electrons' plasma energy is 3.95 eV (4.7 along a, 3.6 along b and 3.5 along c). The plasmon is given for light polarised along a, where the crystal conducts best. That polarisation's ε₁ first rises through zero at 5.99 eV, but with an ε₂ of 4.1 that is too damped to count as a plasmon. With such a loss a zero counts only if its width is under a fifth of its energy, and this one's width is more than that energy. That polarisation has no plasmon up to 21 eV.", "For light polarised along a, the ε₂ of the transitions between bands is already over 1 at 0.3 eV, the lowest energy that is looked at, so no onset is given.", "At 633 nm, depending on the polarisation, it reflects 64% along a, 59% along b and 57% along c, a contrast of 7 points.", "The absorption of a small sphere of it in water has no strong, clear peak between 0.5 and 5 eV, but rises to 81 μm² per μm³ by 5 eV. The sphere's plasmon needs ε₁ near −3.5 and a small ε₂.", "From 6.00 eV to 7.47 eV, ε₁ is negative for one polarisation and positive for another, and that is the widest of several such stretches. But to count as hyperbolic it has to be larger in size than ε₂ in both, and no such range is 0.05 eV wide. Within that stretch it comes nearest at 6.93 eV, where ε is 0.38 + 3.7i along a, −0.08 + 3.3i along b and −0.35 + 3.5i along c.", "The remaining notes are on the crystal's structure and ground state.", "Spin–orbit coupling takes the ground state's density of states at the Fermi level from 0.32 to 0.42 per eV per atom."]}, "run_times": {"this_property": ["r²SCAN single point with independent-particle optics (12 atoms, 252 k-points, 126-point k-mesh for the optics, 189 bands, k·p interpolation between the k-points): 2.5 min on 4 vCPUs (AMD EPYC)."]}}